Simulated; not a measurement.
{"formula": "Cu3NbS4", "space_group": "P-43m", "property": "relaxed structure and ground state", "method": {"name": "B3LYP", "program": "dft", "in_general": "The crystal is relaxed with density functional theory in a plane-wave PAW code, using B3LYP, a hybrid functional that was fitted to molecules, with a fifth of exact exchange, with spin. DFT starts from a learned potential's guess (PET-MAD or PET-OMat) where that lies near the starting structure, and from the starting structure too where the guess goes far. A few collinear magnetic orders are tried wherever a moment survives, and the relaxation keeps the starting symmetry unless such an order lowers it. All this is at 0 K, for perfectly ordered crystals, without zero-point energy, spin–orbit coupling, a Hubbard U or long-range dispersion forces. Here r²SCAN relaxes each crystal first and searches its magnetic orders. B3LYP then relaxes it again on a coarser k-mesh, and its energy is corrected to the usual mesh by the change that r²SCAN shows between the two. In HSE06, where we tested it, that leaves an error of about 2 meV per atom in an insulator, and up to 20 in a metal. Where both functionals give a crystal no moments and a gap of over 0.15 eV, and r²SCAN shows that the coarser mesh displaces its structure, that is corrected in the same way."}, "values": {"volume_Å3_per_atom": 22.94, "density_g_per_cm3": 3.73, "formation_energy_eV_per_atom": -0.806, "band_gap_eV": 3.05, "least_direct_gap_eV": 3.49, "magnetic_order": "none"}, "structure": {"cell": {"a": 5.683}, "sites": [["Cu", "3c", 0, 0.5, 0.5], ["Nb", "1b", 0.5, 0.5, 0.5], ["S", "4e", 0.2651, 0.2651, 0.2651]], "relaxed_in": "B3LYP", "starting_structure": "a measured one from the Crystallography Open Database", "before_relaxation": {"space_group": "P-43m", "cell": {"a": 5.5}, "sites": [["Cu", "3c", 0, 0.5, 0.5], ["Nb", "1b", 0.5, 0.5, 0.5], ["S", "4e", 0.2574, 0.2574, 0.2574]]}}, "measured": ["Measured at 294 K: a = 5.500 Å (Kars et al., Acta Crystallographica E, 2005; COD 2206580). The relaxed volume is 10.3% larger. In the measured cell, the relaxed fractional coordinates put every atom within 0.08 Å of its measured place."], "notes_on_the_results": {"notes": ["Relaxed Cu₃NbS₄: space group P-43m, 8 atoms in the primitive cell, 22.94 Å³ per atom, 3.73 g/cm³", "Neighbours: Cu has 4 S at 2.42 Å and 2 Nb at 2.84 Å [CuS₄ tetrahedron, angles 103 to 113°]. Nb has 4 S at 2.31 Å and 6 Cu at 2.84 Å [NbS₄ tetrahedron]. S has 1 Nb at 2.31 Å and 3 Cu at 2.42 Å.", "Formation energy: −0.806 eV per atom, from fcc Cu (space group Fm-3m), bcc Nb (space group Im-3m) and orthorhombic S₈ (space group Fddd).", "Magnetism: no moments.", "r²SCAN had relaxed the crystal to 20.63 Å³ per atom.", "Band gap (B3LYP): 3.05 eV, indirect, from R to X. The least direct gap is 3.49 eV, at a point near k = (0.5, 0.5, 0.3). On this structure r²SCAN's gap is 1.81 eV, and its least direct gap is 2.22 eV. Here k is in the reciprocal axes of the conventional cell."]}, "run_times": {"this_calculation": ["r²SCAN single point, 4 runs (8 atoms): from 4 s (32 k-points) to 10 s (54 k-points, spin-polarised) on 4 vCPUs (AMD EPYC), summing to 30 s.", "r²SCAN relaxation (8 atoms, 54 k-points, 5 steps): 9 s on 4 vCPUs (AMD EPYC).", "B3LYP relaxation (8 atoms, 32 k-points, 5 steps): 39 s on 16 vCPUs (AMD EPYC).", "r²SCAN single point with band energies, 3 runs (8 atoms, 54 k-points): from 6 s (bands at 6 k-points) to 8 s (bands at 28 k-points) on 4 vCPUs (AMD EPYC), summing to 21 s.", "B3LYP single point with band energies (8 atoms, 54 k-points, bands at 2 k-points): 14 s on 16 vCPUs (AMD EPYC).", "Together these used 18 vCPU-minutes."]}}